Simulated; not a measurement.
{"fragment": "AlCl3", "formula": "AlCl3", "covered_by": "chd*, 3 in the cell, or 1.9 a nm²", "abbreviations": {"chd": "1,3-cyclohexadiene, C6H8"}, "face": "RuAl(100)", "about": "Part of a network of reactions for the thermal atomic layer deposition of RuAl on itself. The slab was cut from the crystal at rev-vdW-DF2's lattice (a = 2.993 Å), and is 8.8 Å thick, with its lowest 57% of atoms held and Al outermost. In rev-vdW-DF2 it had the lowest surface energy of 8 endings of 5 low-index faces that aren't polar, each in its smallest cell, at chemical potentials midway between those of the film's equilibria with its two neighbouring solids. In rev-vdW-DF2's tests of this slab with Cl, CO and an adatom, a finer k-mesh than the energies' moved an energy of adsorption by up to 0.02 eV (0.9%), a wider cell (where the site was the same) by 0.02 eV (0.9%), and more held layers by 0.02 eV (1.2%), where the percentages are of those energies' mean size.", "method": "Plane-wave PAW DFT in our DFT code. rev-vdW-DF2 made the structures and vibrations, from starts that learned potentials proposed, and r²SCAN+rVV10, optB88-vdW and RPBE are single points on those structures. optB88-vdW is close kin to rev-vdW-DF2, so their agreement shows little. RPBE has no dispersion, so it binds large fragments too weakly, to the slab and to each other. A star marks what is adsorbed. Energies are electronic, with no zero-point energy unless they say so. PET-MAD ran with D3 dispersion. The slab is Al72Ru54, with its lowest 72 atoms held, in a cell of 1.61 nm² by 27.5 Å, with a dipole correction. Its k-mesh is 2×2 shifted for structures and 3×3 for energies, which are extrapolated from a Gaussian smearing of 0.2 eV. Each energy had a search for lower electronic states. rev-vdW-DF2's also tested for a magnet, and the other methods have spin only where it found one. In a bond or a structure the slab's atoms are marked (s) and the layer's (l), and z is from the slab's highest atom under the layer alone. Atoms count as bonded within 1.22 times the sum of their covalent radii plus 0.1 Å, and hollows of different stacking aren't told apart. Wavenumbers are with the slab held still, so by the reduced mass the stretch of a bond to one of its atoms is too low, by up to about half where that atom is much the lighter. The layer is held still too, so the stretch of a heavy atom's bond to one of its light atoms can be several times too low. The layer's copies are spectators, and whatever the equation names is added to them. Every structure has that same count, which stay whole on the slab but are arranged anew, and its energy is taken against the layer alone, as its own search arranged it, which needn't be the lowest way. What is added can squeeze the spectators into the rest of a small cell, which can cost more than on a wide face at this coverage. Only a metal atom that is added, bare or in a complex, may bond to spectators, and not if one of its ligands is their like. Any other bond to one counts as another species, and so as another step. Whether such a layer would form, or last at a process's temperature, isn't tested here.", "the_layer_alone_in_rev-vdW-DF2": {"copies_by_their_bonds": {"C to 1 Al (×4)": 2, "C to 1 Al (×3)": 1}}, "known_errors": ["Against 9 binding energies of H, O and small molecules on Ru, Rh and Ir, derived from measurements, the mean absolute error was 0.33 eV (29% of the mean size) in rev-vdW-DF2, 0.49 (43%) in r²SCAN+rVV10, 0.33 (29%) in optB88-vdW and 0.29 (25%) in RPBE. In rev-vdW-DF2, all of them were too strong. RPBE's error is mostly that of NH₃ and two alkanes, which it binds too weakly or not at all. In rev-vdW-DF2, 7 differences between them of over 0.2 eV (0.61 on average) were 25% off, and 100% had the right sign. So rev-vdW-DF2 missed our pass mark (0.2 eV and 25%, with differences under 50% off and 85% right in sign). Trends between faces are barely tested. No measured case had a halogen, a precursor or a large ligand, or was on Mo or a compound.", "In all 26 whole reactions that were checked against tabulated enthalpies (of metal halides, carbonyls and RuO₄), all four methods put the way from the gaseous precursor to the film too far uphill, by a mean 1.6 to 1.9 eV a molecule (47% to 57% of the mean size). Their spread doesn't show this error, and how it's shared among the steps is unknown.", "That check is of clean faces. Among spectators only two values were checked, water's binding among O on Ru and CO's barrier to burning among O on Rh (with 0.44 of a layer, against the measured 0.5), and the mean absolute error was 0.18 eV (20% of the mean size) in rev-vdW-DF2, 0.33 (37%) in r²SCAN+rVV10, 0.18 (21%) in optB88-vdW and 0.27 (30%) in RPBE. These are too few for a pass.", "A lower arrangement may exist. A fragment that is no step's reactant has seldom had such a start.", "Of 161 random states and tops on covered faces, a search twice as long from another seed found one lower by over 0.1 eV for 29 (18%), by 1.12 eV at most, and only a higher one for 25. It found one for 1 of the 2 that had none.", "In 14 random cases with no spin in the narrower cells, VASP's r²SCAN+rVV10 gave the saddles' heights over their two ends within 0.008 eV of this program's on average (1.0% of their mean size), and 0.04 eV at worst."], "search": "The learned potential PET-MAD relaxed 56 starts, and then 32 changes to the lowest. The starts brought the free molecule down onto the layer or into a hole in it, or took its poses from the clean face, so a lower form may lie behind a barrier. Another learned potential relaxed the lowest again. DFT relaxed 4 of the proposed structures.", "reaction": "AlCl3(g) → AlCl3*", "its_energy_eV": {"covered": {"rev-vdW-DF2": -2.7, "r²SCAN+rVV10": -2.84, "optB88-vdW": -2.76, "RPBE": -1.4, "range": "1.44 eV, 59% of their mean size (0.14 eV without RPBE)", "signs": "agree"}, "clean": {"rev-vdW-DF2": -2.54, "r²SCAN+rVV10": -2.66, "optB88-vdW": -2.57, "RPBE": -1.67}}, "rise_from_the_clean_face_eV": {"rev-vdW-DF2": -0.16, "r²SCAN+rVV10": -0.18, "optB88-vdW": -0.19, "RPBE": 0.27, "range": "0.46 eV, 230% of their mean size (0.03 eV without RPBE)", "signs": "differ, but only by RPBE's"}, "entrance": "PET-MAD pressed the molecule through the layer onto the slab and lifted it off in several ways, and DFT relaxed only the highest point of the lowest one or two, with the height of its centre held and springs that keep its bonds from stretching far, which can raise it. A point whose layer then moved by over 0.8 Å is passed over, so the easiest way in may be lower. It lay 6.5 Å from the slab, and at -0.30 eV against the free molecule in rev-vdW-DF2. So no clear barrier over the gas was seen, but the potential may hide one further in.", "in_rev-vdW-DF2": {"bonded": "Al to 4 Al and 1 Ru; Cl to 1 Al (×2)", "bonded_on_the_clean_face": "Al to 4 Al and 1 Ru; Cl to 1 Al (×3)", "bonds_to_the_slab_Å": {"Al1–Ru(s)": [2.48], "Al1–Al(s)": [2.72, 2.8, 2.82, 2.95], "Cl3–Al(s)": [2.41], "Cl4–Al(s)": [2.54]}, "own_bonds_Å": {"Al1–Cl2": 2.2, "Al1–Cl3": 2.31, "Al1–Cl4": 2.25}, "bader_charge_e": -0.45, "bader_charges_e": {"Al1": 2.1, "Cl2": -0.83, "Cl3": -0.87, "Cl4": -0.85}, "work_function_eV": {"the_layer_alone": 3.58, "with_it": 3.94}, "wavenumbers_cm-1": "43 73 90 112 133 167 169 175 227 343 386 440", "to_the_nearest_spectators_Å": ["Cl3–H(l) 2.73", "Cl4–H(l) 2.82", "Cl2–H(l) 2.82"], "structure_Å": "Al1 0.00 0.00 1.42; Cl2 -1.71 0.80 2.56; Cl3 0.00 -2.15 2.26; Cl4 1.99 0.52 2.35; Ru(s) 0.01 0.09 -1.05; Al(s) 0.03 2.39 -0.30; Al(s) -2.28 0.15 -0.23; Al(s) -0.01 -2.22 -0.15; Al(s) 2.31 0.17 -0.15; H(l) -2.02 -3.96 2.55; H(l) 4.37 2.01 2.55; H(l) -4.14 -0.62 2.32"}, "notes": ["Some of the clean face's values are from a cell of another width."], "run_times": ["a search for a fragment's layers with the learned potential PET-MAD (252 atoms): 9,763 s on 16 vCPUs (AMD EPYC).", "anneals by molecular dynamics, and relaxations with a learned potential, and not DFT (168 atoms): 52 s on one shared H100.", "relaxations with a learned potential, and not DFT, 2 runs (168 to 172 atoms): 2 s each on one shared H100.", "rev-vdW-DF2 relaxation of a slab in our DFT code, 8 runs (168 to 172 atoms): 186 to 1,604 s each on 16 vCPUs (AMD EPYC, Intel Xeon).", "rev-vdW-DF2 single point on a slab in our DFT code, with a search for lower electronic states, 6 runs (168 to 172 atoms): 46 to 616 s each on 16 vCPUs (AMD EPYC, Intel Xeon).", "a search for a fragment's poses with the learned potential PET-MAD (130 atoms): 693 s on 16 vCPUs (AMD EPYC).", "a search for a fragment's poses among spectators with the learned potential PET-MAD (172 atoms): 1,362 s on 16 vCPUs (AMD EPYC).", "r²SCAN+rVV10 single point on a slab in our DFT code, with a search for lower electronic states, 4 runs (168 to 172 atoms): 240 to 425 s each on 16 vCPUs (AMD EPYC, Intel Xeon).", "optB88-vdW single point on a slab in our DFT code, with a search for lower electronic states, 4 runs (168 to 172 atoms): 145 to 214 s each on 16 vCPUs (AMD EPYC, Intel Xeon).", "RPBE single point on a slab in our DFT code, with a search for lower electronic states, 4 runs (168 to 172 atoms): 65 to 157 s each on 16 vCPUs (AMD EPYC, Intel Xeon).", "rev-vdW-DF2 force constants of an adsorbate by finite differences in our DFT code (172 atoms): 584 s on 16 vCPUs (AMD EPYC).", "rev-vdW-DF2 relaxation with a molecule's height held in our DFT code, with the learned potential PET-MAD choosing the steps, 2 runs (172 atoms): 176 to 521 s each on 16 vCPUs (AMD EPYC, Intel Xeon)."]}